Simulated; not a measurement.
{"formula": "Mg3Zn13", "space_group": "Amm2", "property": "Bader charges", "method": {"name": "r²SCAN, with Bader's analysis of the density", "program": "our DFT code", "known_error": "In our tests on over 100 crystals, our DFT code's and VASP's mean charges of an element differed by 0.01 e in the median, and by about 0.3 e at most, in perchlorates, where our DFT code's match a calculation with all the electrons."}, "notes": ["Sites are numbered by element in the order of the structure's list, and are given only where an element's atoms differ by 0.05 e or more.", "A Bader charge is not an oxidation state: in a salt it's usually smaller, and in an alloy it also counts how the atoms share the space.", "Our own script averages the atoms' charges, and gives any maximum of the density on a bond between two like atoms of a non-metal or metalloid to those atoms.", "Electrons between the atoms, as in an electride, count as an atom's unless the density has a maximum there."], "values": {"mean_charges_e": {"Mg": 1.55, "Zn": -0.36}, "charges_of_unlike_sites_e": {"Zn1": -0.22, "Zn2": -0.23, "Zn3": -0.3, "Zn4": -0.11, "Zn5": -0.64, "Zn6": -0.29, "Zn7": -0.46}, "mean_basin_volumes_Å3": {"Mg": 6.0, "Zn": 17.6}}, "structure": {"cell": {"a": 7.851, "b": 7.896, "c": 7.958}, "sites": [["Mg", "2a", 0, 0, 0], ["Mg", "4c", 0.2566, 0, 0.2698], ["Zn", "2a", 0, 0, 0.5192], ["Zn", "2b", 0.5, 0, 0.0101], ["Zn", "2b", 0.5, 0, 0.5215], ["Zn", "4c", 0.2562, 0, 0.7575], ["Zn", "4d", 0, 0.2498, 0.7561], ["Zn", "4e", 0.5, 0.2433, 0.7658], ["Zn", "8f", 0.2579, 0.2509, 0.5155]], "relaxed_in": "r²SCAN", "starting_structure": "a calculated one from the Alexandria database"}, "ground_state": {"method": "r²SCAN", "program": "our DFT code", "energy_above_hull_meV_per_atom": 113, "magnetic_order": "none"}, "run_times": {"this_property": ["Our DFT code, r²SCAN single point with Bader charges (16 atoms, 392 k-points): 24 s on 16 vCPUs (AMD EPYC)."]}}